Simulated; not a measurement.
{"material": "monolayer BiOBr on NbS₂", "family": "contacts to monolayer semiconductors", "design": {"channel": "BiOBr", "contact": "NbS2", "face": null}, "system": "monolayer BiOBr on NbS₂", "channel": "BiOBr", "contact": "NbS₂", "contact_structure": "2H", "contact_face": "(0001)", "method": "One unstrained sheet on a slab of the contact, relaxed in r²SCAN+rVV10 by our DFT code, with 0.1 eV of Gaussian smearing, from a structure that the learned potential PET-MAD had chosen and relaxed. The Fermi level and the electrostatic potential are from r²SCAN+rVV10 single points in our DFT code. The work of separation is from r²SCAN+rVV10 single points on the whole and its two parts, in our DFT code. The free sheet's HSE06 band edges, from our DFT code, with spin–orbit shifts from HSE06 runs with and without the coupling in our DFT code, are placed by the electrostatic potential at the sheet's innermost atoms. The values are the cells' weighted mean. The check against measurements used spin–orbit shifts from r²SCAN+rVV10 in VASP, and wasn't repeated with the shifts that are used here.", "check_against_measurements": {"summary": "Against published spectra of 18 monolayers on clean conductors (such as those of Bruix et al.), hole barriers were 0.20 eV off (root mean square, and 0.64 at worst), and the change from one channel to another 0.13 eV off, while three monolayer transistors' electron barriers (Xing et al. and Liu et al.) were 0.16 to 0.63 eV under the calculated ones. The change from one contact to another is much less sure: in those spectra it was 0.23 eV off, no better than predicting no change (0.20), and in devices, mostly of thicker flakes that were calculated as one sheet, it was 0.34 eV off against 0.42, a gain that rests on one laboratory's series, with only 5 of 14 large calculated changes measured at half their size or more. One more measured contact gave no result, as its relaxation didn't settle. A later comparison, with one spectrum each of MoSSe, WSSe, PtTe₂, phosphorene, arsenene and PbI₂ (such as that of Sakano et al.), was worse: their hole barriers were 0.38 eV off (0.73 for phosphorene), and a change of channel 0.41 eV, against 0.73 for predicting none. Beyond those, only the dichalcogenides of Mo and W, PtSe₂, InSe and GaSe were compared. The other properties, the metallic compounds and most of the other contacts weren't.", "properties": {"electron barrier": {"bar": "missed, with an error of 0.23 eV in a change of contact in spectra, against 0.20 for predicting no change, though it met the bar in devices and, over all the spectra, for a change of channel", "least_change_taken_as_resolved": "0.45 eV"}, "hole barrier": {"bar": "missed, with an error of 0.23 eV in a change of contact in spectra, against 0.20 for predicting no change, though it met the bar in devices and, over all the spectra, for a change of channel", "least_change_taken_as_resolved": "0.45 eV"}}, "failed": {"a barrier's change between two contacts, against spectra": "an error in a change of 0.23 eV, against a bar of 0.40 and 0.20 for predicting no change, though it beat that against devices"}}, "limits": "This is an ideal, clean and static contact to an undoped sheet, unlike a metal that is evaporated straight onto one. The free sheet's edges are moved rigidly, which leaves out the contact's screening of the gap and the mixing of their states. Barriers read from transistors can be far lower. Only pure Fe, Co and Ni have spin, and no charge density wave is looked for, though a contact's free top layer can relax into one. The sheet can shift one thin slab's work function by up to about 0.3 eV.", "definitions": "The electron barrier is the sheet's conduction edge less the Fermi level, and the hole barrier the Fermi level less its valence edge. The spacing is between the two facing planes of atoms. The work of separation parts the two without letting either relax.", "free_sheet": {"structure": "matlockite type", "lattice_A": [3.898, 3.898], "ionisation_energy_eV": 7.879, "electron_affinity_eV": 4.886}, "values": {"electron_barrier_eV": 1.236, "hole_barrier_eV": 1.757, "work_function_of_slab_underside_eV": 6.28, "vacuum_level_change_on_adding_sheet_eV": -0.128, "rigid_work_of_separation_J_per_m2": 0.231, "spacing_between_outer_planes_A": 3.322}, "cells": [{"contact_thickness": "2 layers", "contact_strains": [0.0079, -0.0136], "area_A2": 182.38, "weight": 1, "values": {"electron_barrier_eV": 1.236, "hole_barrier_eV": 1.757, "work_function_of_slab_underside_eV": 6.28, "vacuum_level_change_on_adding_sheet_eV": -0.128, "rigid_work_of_separation_J_per_m2": 0.231, "spacing_between_outer_planes_A": 3.322}, "largest_force_eV_per_A": 0.036, "structure_from_learned_potential": {"cell_A": [[3.898, 7.797, 0.0], [-19.492, 7.797, 0.0], [0.0, 0.0, 32.461]], "symbols": ["Bi", "Br", "Bi", "O", "O", "Br", "Bi", "Br", "Bi", "O", "O", "Br", "Bi", "Br", "Bi", "O", "O", "Br", "Bi", "Br", "Bi", "O", "O", "Br", "Bi", "Br", "Bi", "O", "O", "Br", "Bi", "Br", "Bi", "O", "O", "Br", "Bi", "Br", "Bi", "O", "O", "Br", "Bi", "Br", "Bi", "O", "O", "Br", "Bi", "Br", "Bi", "O", "O", "Br", "Bi", "Br", "Bi", "O", "O", "Br", "Bi", "Br", "Bi", "O", "O", "Br", "Bi", "Br", "Bi", "O", "O", "Br", "S", "S", "S", "S", "S", "S", "S", "S", "S", "S", "S", "S", "S", "S", "S", "S", "S", "S", "S", "Nb", "Nb", "Nb", "Nb", "Nb", "Nb", "Nb", "Nb", "Nb", "Nb", "Nb", "Nb", "Nb", "Nb", "Nb", "Nb", "Nb", "Nb", "Nb", "S", "S", "S", "S", "S", "S", "S", "S", "S", "S", "S", "S", "S", "S", "S", "S", "S", "S", "S", "S", "S", "S", "S", "S", "S", "S", "S", "S", "S", "S", "S", "S", "S", "S", "S", "S", "S", "S", "Nb", "Nb", "Nb", "Nb", "Nb", "Nb", "Nb", "Nb", "Nb", "Nb", "Nb", "Nb", "Nb", "Nb", "Nb", "Nb", "Nb", "Nb", "Nb", "S", "S", "S", "S", "S", "S", "S", "S", "S", "S", "S", "S", "S", "S", "S", "S", "S", "S", "S"], "positions_A": [[-25.656, 18.196, 23.817], [-23.708, 20.147, 25.434], [-23.713, 20.148, 21.305], [-25.66, 20.145, 22.568], [-23.707, 18.203, 22.566], [-25.661, 18.199, 19.71], [-25.656, 22.09, 23.823], [-23.706, 24.041, 25.437], [-23.718, 24.046, 21.309], [-25.662, 24.041, 22.574], [-23.711, 22.096, 22.567], [-25.672, 22.094, 19.711], [-21.758, 18.208, 23.819], [-19.811, 20.157, 25.435], [-19.807, 20.152, 21.313], [-21.757, 20.152, 22.563], [-19.805, 18.21, 22.573], [-21.747, 18.21, 19.705], [-21.758, 22.102, 23.816], [-19.811, 24.051, 25.433], [-19.809, 24.049, 21.307], [-21.76, 24.046, 22.564], [-19.806, 22.105, 22.568], [-21.757, 22.094, 19.705], [-17.857, 14.312, 23.84], [-15.914, 16.259, 25.458], [-15.905, 16.248, 21.333], [-17.853, 16.259, 22.586], [-15.906, 14.309, 22.594], [-17.824, 14.313, 19.739], [-17.857, 18.209, 23.831], [-15.915, 20.16, 25.451], [-15.905, 20.148, 21.328], [-17.853, 20.159, 22.576], [-15.903, 18.212, 22.588], [-17.827, 18.237, 19.738], [-17.858, 22.107, 23.824], [-15.913, 24.058, 25.442], [-15.908, 24.049, 21.322], [-17.855, 24.055, 22.568], [-15.904, 22.111, 22.58], [-17.844, 22.135, 19.72], [-13.959, 14.303, 23.848], [-12.01, 16.248, 25.461], [-12.018, 16.255, 21.336], [-13.959, 16.254, 22.599], [-12.016, 14.297, 22.591], [-13.974, 14.311, 19.73], [-13.959, 18.207, 23.847], [-12.012, 20.152, 25.461], [-12.012, 20.15, 21.337], [-13.956, 20.155, 22.594], [-12.013, 18.2, 22.595], [-13.942, 18.205, 19.726], [-10.063, 10.396, 23.832], [-8.112, 12.344, 25.441], [-8.124, 12.35, 21.318], [-10.068, 12.345, 22.583], [-8.12, 10.397, 22.572], [-10.079, 10.375, 19.72], [-10.063, 14.297, 23.838], [-8.112, 16.242, 25.449], [-8.122, 16.25, 21.327], [-10.066, 16.246, 22.592], [-8.119, 14.294, 22.579], [-10.089, 14.268, 19.739], [-10.062, 18.198, 23.844], [-8.111, 20.143, 25.456], [-8.121, 20.151, 21.333], [-10.064, 20.149, 22.598], [-8.118, 18.193, 22.586], [-10.09, 18.194, 19.743], [0.834, 6.627, 16.299], [0.425, 3.346, 16.321], [0.024, 0.06, 16.335], [-1.806, 8.669, 16.306], [-2.22, 5.38, 16.293], [-2.643, 2.103, 16.288], [-4.474, 10.734, 16.333], [-4.877, 7.449, 16.327], [-5.29, 4.162, 16.318], [-7.566, 9.508, 16.335], [-7.974, 6.222, 16.337], [-10.22, 11.582, 16.293], [-10.638, 8.288, 16.309], [-11.053, 4.998, 16.323], [-12.871, 13.603, 16.306], [-13.277, 10.334, 16.281], [-13.693, 7.066, 16.279], [-15.971, 12.369, 16.34], [-16.37, 9.086, 16.33], [-1.062, 6.898, 14.73], [-1.467, 3.612, 14.733], [2.026, 8.126, 14.747], [-3.719, 8.961, 14.762], [-4.134, 5.675, 14.752], [-4.55, 2.388, 14.74], [-6.384, 11.016, 14.781], [-6.793, 7.732, 14.785], [-7.205, 4.449, 14.775], [-9.459, 9.792, 14.757], [-9.872, 6.504, 14.768], [-12.122, 11.843, 14.721], [-12.529, 8.563, 14.715], [-9.045, 13.076, 14.733], [-14.801, 13.885, 14.781], [-15.213, 10.606, 14.766], [-15.618, 7.326, 14.745], [1.618, 4.847, 14.769], [-18.286, 9.367, 14.783], [0.858, 6.609, 13.19], [0.456, 3.332, 13.203], [0.046, 0.057, 13.212], [-1.824, 8.674, 13.185], [-2.234, 5.384, 13.179], [-2.639, 2.096, 13.181], [-4.48, 10.738, 13.215], [-4.897, 7.452, 13.208], [-5.311, 4.166, 13.197], [-7.544, 9.502, 13.217], [-7.959, 6.223, 13.218], [-10.212, 11.552, 13.177], [-10.613, 8.27, 13.188], [-11.026, 4.986, 13.203], [-12.903, 13.617, 13.19], [-13.314, 10.332, 13.175], [-13.714, 7.043, 13.172], [-15.968, 12.377, 13.213], [-16.387, 9.099, 13.206], [-0.342, 5.061, 10.12], [-0.752, 1.778, 10.12], [2.736, 6.292, 10.12], [-3.009, 7.113, 10.12], [-3.42, 3.83, 10.12], [0.068, 8.344, 10.12], [-5.677, 9.165, 10.12], [-6.087, 5.882, 10.12], [-6.497, 2.599, 10.12], [-8.754, 7.934, 10.12], [-9.165, 4.651, 10.12], [-11.422, 9.986, 10.12], [-11.832, 6.703, 10.12], [-8.344, 11.217, 10.12], [-14.089, 12.037, 10.12], [-14.5, 8.754, 10.12], [-11.012, 13.268, 10.12], [-17.167, 10.806, 10.12], [-17.577, 7.523, 10.12], [-1.094, 6.839, 8.565], [-1.505, 3.556, 8.565], [1.983, 8.07, 8.565], [-3.762, 8.891, 8.565], [-4.172, 5.608, 8.565], [-4.582, 2.325, 8.565], [-6.429, 10.943, 8.565], [-6.839, 7.66, 8.565], [-7.25, 4.377, 8.565], [-9.507, 9.712, 8.565], [-9.917, 6.429, 8.565], [-12.174, 11.764, 8.565], [-12.584, 8.481, 8.565], [-9.096, 12.995, 8.565], [-14.842, 13.816, 8.565], [-15.252, 10.533, 8.565], [-15.662, 7.25, 8.565], [1.573, 4.788, 8.565], [-18.33, 9.302, 8.565], [-0.342, 5.061, 7.0], [-0.752, 1.778, 7.0], [2.736, 6.292, 7.0], [-3.009, 7.113, 7.0], [-3.42, 3.83, 7.0], [0.068, 8.344, 7.0], [-5.677, 9.165, 7.0], [-6.087, 5.882, 7.0], [-6.497, 2.599, 7.0], [-8.754, 7.934, 7.0], [-9.165, 4.651, 7.0], [-11.422, 9.986, 7.0], [-11.832, 6.703, 7.0], [-8.344, 11.217, 7.0], [-14.089, 12.037, 7.0], [-14.5, 8.754, 7.0], [-11.012, 13.268, 7.0], [-17.167, 10.806, 7.0], [-17.577, 7.523, 7.0]]}, "structure_after_dft": {"cell_A": [[3.898, 7.797, 0.0], [-19.492, 7.797, 0.0], [0.0, 0.0, 32.461]], "symbols": ["Bi", "Br", "Bi", "O", "O", "Br", "Bi", "Br", "Bi", "O", "O", "Br", "Bi", "Br", "Bi", "O", "O", "Br", "Bi", "Br", "Bi", "O", "O", "Br", "Bi", "Br", "Bi", "O", "O", "Br", "Bi", "Br", "Bi", "O", "O", "Br", "Bi", "Br", "Bi", "O", "O", "Br", "Bi", "Br", "Bi", "O", "O", "Br", "Bi", "Br", "Bi", "O", "O", "Br", "Bi", "Br", "Bi", "O", "O", "Br", "Bi", "Br", "Bi", "O", "O", "Br", "Bi", "Br", "Bi", "O", "O", "Br", "S", "S", "S", "S", "S", "S", "S", "S", "S", "S", "S", "S", "S", "S", "S", "S", "S", "S", "S", "Nb", "Nb", "Nb", "Nb", "Nb", "Nb", "Nb", "Nb", "Nb", "Nb", "Nb", "Nb", "Nb", "Nb", "Nb", "Nb", "Nb", "Nb", "Nb", "S", "S", "S", "S", "S", "S", "S", "S", "S", "S", "S", "S", "S", "S", "S", "S", "S", "S", "S", "S", "S", "S", "S", "S", "S", "S", "S", "S", "S", "S", "S", "S", "S", "S", "S", "S", "S", "S", "Nb", "Nb", "Nb", "Nb", "Nb", "Nb", "Nb", "Nb", "Nb", "Nb", "Nb", "Nb", "Nb", "Nb", "Nb", "Nb", "Nb", "Nb", "Nb", "S", "S", "S", "S", "S", "S", "S", "S", "S", "S", "S", "S", "S", "S", "S", "S", "S", "S", "S"], "positions_A": [[-25.651, 18.2, 23.703], [-23.701, 20.152, 25.295], [-23.704, 20.155, 21.194], [-25.654, 20.151, 22.453], [-23.701, 18.206, 22.45], [-25.657, 18.207, 19.614], [-25.65, 22.096, 23.709], [-23.698, 24.046, 25.298], [-23.708, 24.051, 21.199], [-25.655, 24.046, 22.459], [-23.705, 22.1, 22.452], [-25.657, 22.099, 19.615], [-21.754, 18.212, 23.704], [-19.806, 20.162, 25.298], [-19.802, 20.159, 21.203], [-21.752, 20.156, 22.448], [-19.802, 18.213, 22.456], [-21.754, 18.207, 19.607], [-21.754, 22.106, 23.701], [-19.805, 24.056, 25.295], [-19.8, 24.056, 21.196], [-21.754, 24.052, 22.449], [-19.802, 22.108, 22.452], [-21.759, 22.095, 19.613], [-17.854, 14.315, 23.724], [-15.909, 16.267, 25.317], [-15.898, 16.252, 21.223], [-17.851, 16.263, 22.47], [-15.902, 14.312, 22.479], [-17.821, 14.314, 19.645], [-17.854, 18.212, 23.715], [-15.911, 20.165, 25.31], [-15.897, 20.154, 21.22], [-17.851, 20.164, 22.46], [-15.899, 18.215, 22.472], [-17.825, 18.235, 19.649], [-17.856, 22.109, 23.71], [-15.907, 24.063, 25.304], [-15.903, 24.054, 21.212], [-17.852, 24.059, 22.452], [-15.901, 22.114, 22.465], [-17.845, 22.131, 19.622], [-13.956, 14.304, 23.733], [-12.004, 16.25, 25.321], [-12.012, 16.259, 21.226], [-13.955, 16.257, 22.482], [-12.012, 14.299, 22.477], [-13.969, 14.313, 19.639], [-13.957, 18.209, 23.731], [-12.007, 20.158, 25.321], [-12.006, 20.155, 21.225], [-13.953, 20.158, 22.478], [-12.009, 18.203, 22.48], [-13.938, 18.205, 19.635], [-10.057, 10.402, 23.716], [-8.107, 12.349, 25.303], [-8.112, 12.353, 21.209], [-10.062, 12.349, 22.468], [-8.112, 10.402, 22.457], [-10.066, 10.381, 19.632], [-10.058, 14.301, 23.722], [-8.107, 16.246, 25.309], [-8.111, 16.253, 21.218], [-10.061, 16.25, 22.475], [-8.111, 14.298, 22.463], [-10.08, 14.278, 19.65], [-10.058, 18.199, 23.728], [-8.107, 20.143, 25.315], [-8.114, 20.155, 21.226], [-10.059, 20.153, 22.482], [-8.112, 18.196, 22.471], [-10.084, 18.202, 19.654], [0.829, 6.595, 16.255], [0.418, 3.31, 16.335], [0.015, 0.014, 16.319], [-1.813, 8.654, 16.312], [-2.222, 5.323, 16.285], [-2.657, 2.074, 16.307], [-4.478, 10.699, 16.302], [-4.887, 7.409, 16.366], [-5.293, 4.127, 16.304], [-7.572, 9.448, 16.333], [-7.989, 6.202, 16.349], [-10.256, 11.527, 16.31], [-10.637, 8.254, 16.29], [-11.077, 4.966, 16.324], [-12.888, 13.557, 16.329], [-13.3, 10.29, 16.256], [-13.697, 7.023, 16.259], [-15.983, 12.356, 16.337], [-16.374, 9.035, 16.301], [-1.121, 6.88, 14.732], [-1.456, 3.539, 14.731], [2.027, 8.16, 14.738], [-3.741, 8.864, 14.762], [-4.141, 5.703, 14.754], [-4.531, 2.35, 14.742], [-6.431, 10.984, 14.776], [-6.764, 7.68, 14.781], [-7.214, 4.461, 14.776], [-9.445, 9.81, 14.75], [-9.87, 6.445, 14.767], [-12.124, 11.849, 14.716], [-12.54, 8.529, 14.707], [-9.085, 12.993, 14.73], [-14.772, 13.843, 14.768], [-15.247, 10.594, 14.753], [-15.636, 7.228, 14.736], [1.603, 4.768, 14.757], [-18.318, 9.364, 14.767], [0.846, 6.582, 13.221], [0.442, 3.3, 13.176], [0.033, 0.011, 13.216], [-1.834, 8.664, 13.19], [-2.238, 5.332, 13.192], [-2.659, 2.076, 13.157], [-4.481, 10.704, 13.25], [-4.908, 7.415, 13.176], [-5.315, 4.134, 13.222], [-7.548, 9.443, 13.218], [-7.976, 6.202, 13.211], [-10.243, 11.503, 13.155], [-10.607, 8.234, 13.206], [-11.047, 4.956, 13.206], [-12.919, 13.573, 13.157], [-13.33, 10.295, 13.186], [-13.711, 7.005, 13.177], [-15.982, 12.364, 13.205], [-16.389, 9.048, 13.222], [-0.342, 5.061, 10.269], [-0.752, 1.778, 10.269], [2.736, 6.292, 10.269], [-3.009, 7.113, 10.269], [-3.42, 3.83, 10.269], [0.068, 8.344, 10.269], [-5.677, 9.165, 10.269], [-6.087, 5.882, 10.269], [-6.497, 2.599, 10.269], [-8.754, 7.934, 10.269], [-9.165, 4.651, 10.269], [-11.422, 9.986, 10.269], [-11.832, 6.703, 10.269], [-8.344, 11.217, 10.269], [-14.089, 12.037, 10.269], [-14.5, 8.754, 10.269], [-11.012, 13.268, 10.269], [-17.167, 10.806, 10.269], [-17.577, 7.523, 10.269], [-1.094, 6.839, 8.718], [-1.505, 3.556, 8.718], [1.983, 8.07, 8.718], [-3.762, 8.891, 8.718], [-4.172, 5.608, 8.718], [-4.582, 2.325, 8.718], [-6.429, 10.943, 8.718], [-6.839, 7.66, 8.718], [-7.25, 4.377, 8.718], [-9.507, 9.712, 8.718], [-9.917, 6.429, 8.718], [-12.174, 11.764, 8.718], [-12.584, 8.481, 8.718], [-9.096, 12.995, 8.718], [-14.842, 13.816, 8.718], [-15.252, 10.533, 8.718], [-15.662, 7.25, 8.718], [1.573, 4.788, 8.718], [-18.33, 9.302, 8.718], [-0.342, 5.061, 7.156], [-0.752, 1.778, 7.156], [2.736, 6.292, 7.156], [-3.009, 7.113, 7.156], [-3.42, 3.83, 7.156], [0.068, 8.344, 7.156], [-5.677, 9.165, 7.156], [-6.087, 5.882, 7.156], [-6.497, 2.599, 7.156], [-8.754, 7.934, 7.156], [-9.165, 4.651, 7.156], [-11.422, 9.986, 7.156], [-11.832, 6.703, 7.156], [-8.344, 11.217, 7.156], [-14.089, 12.037, 7.156], [-14.5, 8.754, 7.156], [-11.012, 13.268, 7.156], [-17.167, 10.806, 7.156], [-17.577, 7.523, 7.156]]}}], "notes_on_the_results": {"notes": ["the contact's top layer has distorted, by up to 0.07 Å, as in a charge density wave that fits this cell or by the sheet's pull, while the slab's bottom was held flat, so the barriers and the step in the vacuum level include any change that this makes in the contact"]}, "run_times": ["starting structure from the learned potential PET-MAD (186 atoms): 70 s on 16 vCPUs (AMD EPYC).", "r²SCAN+rVV10 relaxation in our DFT code (186 atoms): 3,275 s on 60 vCPUs (AMD EPYC).", "r²SCAN+rVV10 single point in our DFT code (186 atoms): 248 s on 60 vCPUs (AMD EPYC).", "r²SCAN+rVV10 single points on the whole and its two parts in our DFT code (186 atoms): 468 s on 60 vCPUs (AMD EPYC).", "HSE06 run on the free sheet of BiOBr for its spin–orbit shifts, without the coupling, started from r²SCAN, in our DFT code (6 atoms): 557 s on 16 vCPUs (Intel Xeon).", "HSE06 run on the free sheet of BiOBr for its spin–orbit shifts, with the coupling, started from r²SCAN, in our DFT code (6 atoms): 3,389 s on 16 vCPUs (Intel Xeon)."]}